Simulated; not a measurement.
{"formula": "LiAgAl2Se4", "space_group": "I-4", "property": "spin–orbit splittings at the band edges", "method": {"name": "r²SCAN with spin–orbit coupling", "program": "dft", "known_error": "In our tests on 11 semiconductors with no atom heavier than tellurium, r²SCAN's split-off energies were typically 5% under the measured ones (in Carrier and Wei, arXiv:cond-mat/0403409), while its gaps are usually too narrow, and its spin splittings have had only one test against measurement (Sakano et al., arXiv:1205.3005)."}, "notes": ["The bands, and so the gap, were made self-consistent with spin–orbit coupling, with no atom moved.", "Coordinates of k are in the reciprocal axes of the conventional cell.", "The remaining notes are on the crystal's structure and ground state.", "r²SCAN puts Cu's and Ag's filled d levels too high, so such a compound's gap is typically 0.6 to 1.1 eV too narrow, and can close."], "values": {"r²SCAN_gap_without_the_coupling_eV": 2.61, "r²SCAN_gap_with_the_coupling_eV": 2.6, "valence_top_at": "near k = (0.04, 0.62, 0)", "conduction_bottom_at": "Γ", "valence_spin_splitting_meV": 15, "conduction_spin_splitting_meV": 0, "conduction_spin_splitting_coefficient_α_eV_Å": "under 0.05"}, "structure": {"cell": {"a": 5.94, "c": 10.84}, "sites": [["Li", "2a", 0, 0, 0], ["Ag", "2c", 0, 0.5, 0.25], ["Al", "2b", 0, 0, 0.5], ["Al", "2d", 0, 0.5, 0.75], ["Se", "8g", 0.2193, 0.2571, 0.6209]], "relaxed_in": "r²SCAN", "starting_structure": "a calculated one, made by putting other elements into a structure from the Materials Project or the Crystallography Open Database and relaxing it with the learned potential PET-OMat"}, "ground_state": {"method": "r²SCAN", "program": "dft", "energy_above_hull_meV_per_atom": 0, "magnetic_order": "none"}, "notes_on_the_results": {"notes": ["Without the coupling, neither edge is a threefold level that lies clear of the other bands, so no split-off energy is given.", "Spins at the valence edge: the band's two branches lie 15 meV apart. The edge is a valley away from the k-points at which time reversal makes them meet, so it has no linear coefficient. Of such points the band comes nearest to the edge at Γ, 48 meV lower, near which its branches part by 2αk, with α of 0.22 eV Å across [0 0 1] and next to nothing along it.", "Spins at the conduction edge: the band's two branches lie within 1 meV of each other. Near Γ they have no splitting that is linear in k, or one with a coefficient under 0.05 eV Å. The fit gives about 0.007, which is too small to be resolved here."]}, "run_times": {"this_property": ["r²SCAN+SOC single point with band energies (8 atoms, 4×4×4 k-mesh, with a search for the band edges over many further k-points): 9 s on 16 vCPUs (AMD EPYC)."]}}